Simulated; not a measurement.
{"formula": "Mn2Si(P2O7)2", "space_group": "C2/c", "property": "dielectric response", "method": {"name": "r²SCAN+U (U = 1.7 eV on Mn) finite displacements for the vibrations and the Born charges, by forces and Berry phases, and HSE06 perturbation theory for the electronic permittivity, at 0 K, in its magnetic order", "program": "dft", "known_error": "In our tests of this method on magnetic insulators in which HSE06 gave a value, most of them with a U, the electronic permittivity was typically 5% from the measured one (12 crystals, whose mean errors reached 10%), and the static one typically 7% (15, many measured at room temperature, whose mean errors reached 21%)."}, "notes": ["Perturbation theory here doesn't take r²SCAN with spin, so the electronic permittivity is HSE06's, on the same structure.", "The indices and the reflectance, at normal incidence, hold well below the gap and above the vibrations, and the polarisability is by Clausius and Mossotti's relation. A single permittivity is a mean over directions, and the single index and the reflectance follow from the mean electronic permittivity. The principal indices are listed lowest first, and the birefringence is their spread.", "Tensors have x along a and y in the plane of a and b, and a Born tensor is that of the atom at its site's listed position, with a row for each direction of the field. An element's sites are numbered in the structure's order.", "The listed frequencies are harmonic, at Γ and transverse, with each degenerate set given once. Stability away from Γ wasn't calculated.", "The remaining notes are on the crystal's structure and ground state.", "In our tests on oxides of divalent Mn or Ni, the gap in r²SCAN with a U was mostly too narrow, by up to 1.8 eV.", "r²SCAN+U can choose the wrong magnetic order, or give one to a crystal that really has none."], "values": {"static_permittivity": 6.27, "electronic_permittivity": 2.55, "ionic_permittivity": 3.71, "refractive_index": 1.6, "principal_refractive_indices": [1.588, 1.602, 1.603], "birefringence": 0.015, "reflectance_below_the_gap": 0.053, "electronic_polarisability_Å3_per_formula_unit": 21.4, "static_permittivity_tensor": [[5.48, 0, -0.44], [0, 5.89, 0], [-0.44, 0, 7.43]], "electronic_permittivity_tensor": [[2.52, 0, -0.01], [0, 2.57, 0], [-0.01, 0, 2.56]], "born_charges_e": [{"site": "Mn", "mean": 2.41, "tensor": [[2.29, 0.06, 0.02], [-0.3, 2.59, -0.06], [-0.09, 0.11, 2.35]]}, {"site": "Si", "mean": 3.86, "tensor": [[4.52, 0, -0.05], [0, 3.32, 0], [0.45, 0, 3.74]]}, {"site": "P1", "mean": 3.64, "tensor": [[3.69, 0.08, -0.49], [0.3, 3.44, -0.04], [-0.08, 0.17, 3.8]]}, {"site": "P2", "mean": 3.72, "tensor": [[3.51, 0.38, 0.39], [-0.1, 3.71, 0.15], [-0.01, 0.16, 3.93]]}, {"site": "O1", "mean": -1.81, "tensor": [[-2.78, -0.6, 0.86], [-0.53, -1.21, 0.33], [0.72, 0.33, -1.43]]}, {"site": "O2", "mean": -1.9, "tensor": [[-2.03, -0.83, -1.04], [-0.68, -1.59, -0.76], [-1.09, -0.9, -2.1]]}, {"site": "O3", "mean": -1.75, "tensor": [[-1.22, 0.12, 0.54], [0.15, -1.21, -0.62], [0.56, -0.67, -2.81]]}, {"site": "O4", "mean": -1.48, "tensor": [[-1.32, 0.46, 0.07], [0.54, -2.07, -0.08], [0.02, -0.03, -1.05]]}, {"site": "O5", "mean": -1.53, "tensor": [[-1.39, -0.56, 0.12], [-0.45, -1.95, 0.39], [0.16, 0.42, -1.26]]}, {"site": "O6", "mean": -1.61, "tensor": [[-1.47, 0.44, -0.25], [0.37, -1.57, 0.05], [-0.34, 0.08, -1.77]]}, {"site": "O7", "mean": -1.62, "tensor": [[-1.53, -0.57, -0.21], [-0.59, -1.8, -0.18], [-0.08, -0.14, -1.54]]}], "infrared_active_frequencies_cm-1": [81, 96, 104, 106, 122, 132, 141, 156, 159, 162, 178, 185, 199, 206, 219, 232, 248, 265, 269, 286, 290, 305, 312, 352, 365, 373, 395, 415, 422, 442, 448, 460, 497, 502, 507, 526, 531, 547, 566, 567, 606, 703, 706, 744, 791, 793, 956, 1036, 1045, 1063, 1075, 1090, 1126, 1151, 1181, 1201, 1211, 1222, 1232, 1253], "permittivity_that_each_adds": [0.01, 0.0, 0.01, 0.39, 0.06, 0.01, 0.27, 0.13, 0.08, 0.01, 0.35, 0.1, 0.12, 0.15, 0.01, 0.0, 0.15, 0.04, 0.08, 0.0, 0.05, 0.06, 0.0, 0.02, 0.01, 0.03, 0.0, 0.13, 0.01, 0.18, 0.07, 0.15, 0.18, 0.0, 0.05, 0.01, 0.0, 0.06, 0.04, 0.0, 0.01, 0.01, 0.0, 0.0, 0.01, 0.0, 0.21, 0.02, 0.04, 0.0, 0.16, 0.01, 0.02, 0.04, 0.04, 0.05, 0.0, 0.02, 0.05, 0.0], "other_optical_frequencies_cm-1": [43, 83, 97, 100, 103, 108, 132, 137, 140, 145, 151, 162, 170, 174, 178, 191, 204, 209, 222, 238, 241, 249, 278, 291, 320, 331, 350, 355, 376, 394, 416, 436, 440, 455, 458, 483, 500, 512, 518, 524, 554, 558, 568, 660, 725, 739, 741, 747, 789, 955, 957, 1046, 1056, 1105, 1117, 1134, 1149, 1197, 1202, 1210, 1212, 1231, 1262], "highest_polar_longitudinal_frequency_cm-1": 1318}, "structure": {"cell": {"a": 17.14, "b": 5.072, "c": 12.411, "beta": 103.35}, "sites": [["Mn", "8f", 0.2461, 0.1544, 0.1313], ["Si", "4e", 0, 0.8511, 0.25], ["P", "8f", 0.1218, 0.3583, 0.6324], ["P", "8f", 0.1338, 0.169, 0.4147], ["O", "8f", 0.0433, 0.3363, 0.6765], ["O", "8f", 0.0636, 0.037, 0.3296], ["O", "8f", 0.0914, 0.2156, 0.5153], ["O", "8f", 0.1393, 0.3591, 0.1177], ["O", "8f", 0.153, 0.426, 0.3697], ["O", "8f", 0.1891, 0.1942, 0.7014], ["O", "8f", 0.2015, 0.0238, 0.9529]], "relaxed_in": "r²SCAN+U (U = 1.7 eV on Mn)", "starting_structure": "a measured one from the Crystallography Open Database"}, "ground_state": {"method": "r²SCAN+U", "program": "dft", "energy_above_hull_meV_per_atom": 0, "magnetic_order": "antiferromagnetic"}, "notes_on_the_results": {"notes": ["Of the 3.71 that the ions add to the mean permittivity, 0.39 comes from the vibration at 106 cm⁻¹ (kinetic energy 49% O and 40% Mn) and 0.35 from that at 178 cm⁻¹ (52% O, 34% Mn and 13% P). The polar vibrations' mean frequency, weighted by what each adds and taken over inverse squares, is 200 cm⁻¹.", "The lowest optical vibration's kinetic energy is 61% O, 22% Mn and 15% P, and the highest one's 77% O and 22% P.", "The structure's symmetry forbids piezoelectricity.", "For comparison, the crystal was relaxed again and calculated wholly in PBEsol, with a U of 3.9 eV on Mn. Its volume there is 1.2% larger. That gives a mean electronic permittivity of 2.74 and a static one of 6.71, with the lowest vibration at 40 cm⁻¹. That relaxation, and any run in PBEsol with phonons or Berry phases, count in this record's times, but not in its values."]}, "run_times": {"this_property": ["r²SCAN+U finite-difference Γ-point phonons with their ground state (42 atoms, 25 k-points, spin-polarised): 78 min on 16 vCPUs (AMD EPYC).", "r²SCAN+U single point with Berry-phase polarisation, 64 runs (42 atoms, 50 k-points, spin-polarised): 3.2 to 7.7 min each on 16 vCPUs (AMD EPYC), summing to 5.2 h.", "HSE06 single point (42 atoms, 9 k-points, spin-polarised): 58 s on 16 vCPUs (AMD EPYC).", "HSE06 DFPT permittivity and Born charges with their ground state (42 atoms, 9 k-points, spin-polarised): 16 min on 32 vCPUs (AMD EPYC).", "PBEsol+U single point, 2 runs (42 atoms, spin-polarised): 17 s (25 k-points) and 41 s (96 k-points) on 16 vCPUs (AMD EPYC).", "PBEsol+U relaxation (42 atoms, 25 k-points, spin-polarised, 8 steps): 42 s on 16 vCPUs (AMD EPYC).", "PBEsol+U single point with band energies, 3 runs (42 atoms, 96 k-points, spin-polarised): from 47 s (bands at 15 k-points) to 95 s (bands at 106 k-points) on 16 vCPUs (AMD EPYC), summing to 3.2 min.", "PBEsol+U DFPT Γ-point phonons, permittivity and Born charges with their ground state (42 atoms, 25 k-points, spin-polarised): 87 min on 16 vCPUs (AMD EPYC).", "Together these used 138 vCPU-hours."]}}